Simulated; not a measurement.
{"formula": "NaRhZrO4", "space_group": "Imma", "property": "point defect", "of": {"defect": "N on O's site", "site": ["O", "8h", 0, 0.0485, 0.2469]}, "method": {"name": "HSE06 supercell at one k-point, with the atoms held where r²SCAN left them after a search in PBEsol, and corrected for its size", "program": "VASP 6.6.1, with our DFT code for the band gap and the permittivities, and pydefect 0.10.1 for the correction"}, "notes": ["Charges from +1 to −1 were calculated, in a supercell of 84 atoms whose images lie 10.7 Å apart. There, at one mean-value k-point, away from Γ, VASP relaxed nine defect structures with PBEsol, and then, with r²SCAN, the best at each charge that the defect held. A relaxation stops, often at its first step in the second functional, once it is predicted to gain under 4 meV more in the first or 8 meV in the second, and that gain is counted. One that runs out of steps may have up to 50 meV left. The size correction (after Kumagai and Oba) uses a static permittivity of 17 to 20 by axis. Of two sites it is on the one that is lowest at a charge of −1, by 0.30 eV in PBEsol. Its other charges were started only there, and on another site its levels may differ.", "Only the nearest neighbours are listed, so longer bonds may be left out.", "In such a compound of Rh, HSE06's gap may be too wide as well as too narrow, and the levels' depths err with it.", "The remaining notes are on the crystal's structure and ground state.", "In our tests on compounds of Rh, Ir, Pd, Pt or Au with oxygen or a halogen, the gap in r²SCAN was typically 30 to 50% narrower than HSE06's, which may itself be too wide."], "caution": "Some of these results are doubtful; see the notes after them.", "values": {"host_band_gap_eV": 3.08, "stable_charges": [1, 0, -1], "transition_levels": [{"charges": "+1/0", "above_valence_band_eV": 0.18, "below_conduction_band_eV": 2.9}, {"charges": "0/-1", "above_valence_band_eV": 1.63, "below_conduction_band_eV": 1.45}]}, "structure": {"cell": {"a": 6.469, "b": 6.528, "c": 8.451}, "sites": [["Na", "4e", 0, 0.25, 0.6178], ["Rh", "4c", 0.25, 0.25, 0.25], ["Zr", "4a", 0, 0, 0], ["O", "8h", 0, 0.0485, 0.2469], ["O", "8i", 0.2067, 0.25, 0.0043]], "relaxed_in": "r²SCAN", "starting_structure": "a calculated one from the Alexandria database"}, "ground_state": {"method": "r²SCAN", "program": "our DFT code", "energy_above_hull_meV_per_atom": 107, "magnetic_order": "none"}, "notes_on_the_results": {"notes": ["VASP then ran HSE06 on four of the defect's structures and on the perfect cell, with the atoms held. Those are the states that were stable in r²SCAN or might become so, and the hybrid hasn't tested any other charge. The valence-band top is the perfect cell's highest level, moved by r²SCAN's step from its k-point to the true top, and the gap of 3.1 eV is HSE06's by our DFT code.", "As the Fermi level rises through the gap, the defect's charge goes from +1 to 0, then −1. (+1/0) lies 0.18 eV above the valence-band top and 2.90 eV below the conduction-band bottom. (0/−1) lies 1.63 eV above the valence-band top and 1.45 eV below the conduction-band bottom.", "Counting from the valence-band top, the study from r²SCAN's energies, in the same gap, has (+1/0) at 0.84 eV; (0/−1) at 1.80 eV.", "At a charge of −1, it has 2 Rh at 2.06 Å, 1 Zr at 2.08 Å and 1 Na at 2.30 Å, where O had 2 Rh at 2.08 Å, 1 Zr at 2.11 Å and 1 Na at 2.26 Å. At a charge of 0, with one unpaired electron and 70% of the atoms' spin on one N and one Rh, it has 2 Rh at 1.97 Å, 1 Zr at 2.18 Å and 1 Na at 2.38 Å, where O had 2 Rh at 2.08 Å, 1 Zr at 2.11 Å and 1 Na at 2.26 Å. At a charge of +1, it has 2 Rh at 1.92 Å, 1 Zr at 2.25 Å and 1 Na at 2.41 Å, where O had 2 Rh at 2.08 Å, 1 Zr at 2.11 Å and 1 Na at 2.26 Å.", "At a charge of +1, HSE06 leaves a force of 1.2 eV/Å, net of any in the perfect cell, on an atom, so that state might gain up to some tenths of an eV by relaxing."], "on_the_method": {"known_error": "Only two deep acceptors' levels were checked, which were 0.06 and 0.13 eV deeper than measured."}}, "run_times": {"this_property": ["Our DFT code, r²SCAN single point (14 atoms, 4×4×4 k-mesh): 6 s on 4 vCPUs (Intel Xeon).", "Our DFT code, HSE06 single point with band energies (14 atoms, 4×4×4 k-mesh, bands at 4 k-points): 80 s on 16 vCPUs (Intel Xeon).", "Our DFT code, r²SCAN single point with band energies (14 atoms, 5×5×5 k-mesh, bands at 4 k-points): 10 s on 4 vCPUs (Intel Xeon).", "Our DFT code, r²SCAN DFPT Γ-point phonons, permittivity and Born charges with their ground state (14 atoms, 96 k-points, further k-points of its own for the field's response): 65 s on 16 vCPUs (Intel Xeon).", "pydefect, finite-size charge corrections, 20 runs: 2 to 4 s each on 4 vCPUs (AMD EPYC), summing to 57 s.", "Its runs, timed or not, include those on the perfect crystal, and the semilocal search for the defect's structures."]}}